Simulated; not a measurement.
{"formula": "ZnInAlTe3Se", "space_group": "P1", "property": "Seebeck coefficient against doping and temperature", "of": {"carriers": "electrons"}, "method": {"name": "Boltzmann equation at a constant relaxation time, on HSE06's bands with spin–orbit coupling, as our own script fitted them to its levels and r²SCAN's", "program": "The DFT code and BoltzTraP2 26.3.1", "known_error": "In our only tests with gaps over 1 eV in r²SCAN, on three oxides and TiCoSb, whose gaps reach 2.2 eV, it fell short of all 14 measured coefficients, typically by a third."}, "notes": ["BoltzTraP2 interpolated the bands from 626 k-points that symmetry leaves distinct, and misses further points near the edges by about 2 meV.", "Each mass is that of one parabolic band with as many electrons and the same conductivity or Seebeck coefficient.", "The values without an axis are for grains of all orientations side by side. In so low a symmetry the axes are the conductivity's principal ones, which are found anew at each doping and temperature.", "While one sign of carrier conducts, the coefficient depends on how the relaxation time changes with energy, and not on its length. The second set of values has scattering in proportion to the density of states, which in doped crystals missed measurements by more, nearly always falling short, and sometimes had the wrong sign.", "Doping only moves the Fermi level in the static crystal's bands, which is crude at 10²¹ per cm³. Phonon drag and polarons are left out, and whether the crystal can be so doped or so heated isn't calculated.", "The remaining notes are on the crystal's structure and ground state.", "The gap in r²SCAN+rVV10 is typically 20 to 30% too narrow, by our tests.", "With spin–orbit coupling a gap in r²SCAN+rVV10 is usually too narrow, so it needn't be nearer the real one than the gap without."], "caution": "Some of these results are doubtful; see the notes after them.", "structure": {"cell": {"a": 5.923, "b": 5.919, "c": 7.312, "alpha": 66.11, "beta": 66.42, "gamma": 89.5}, "sites": [["Zn", "1a", 0, 0, 0], ["In", "1a", 0.7546, 0.2362, 0.4863], ["Al", "1a", 0.5191, 0.4771, 0.0029], ["Te", "1a", 0.1608, 0.6351, 0.2533], ["Te", "1a", 0.3626, 0.401, 0.7401], ["Te", "1a", 0.9152, 0.8378, 0.7411], ["Se", "1a", 0.6182, 0.1055, 0.2369]], "relaxed_in": "r²SCAN+rVV10", "starting_structure": "a calculated one from the Open Quantum Materials Database"}, "values": {"net_doping_per_cm3": [1e+18, 1e+19, 1e+20, 1e+21], "seebeck_coefficient_microvolt_per_K": {"300 K": [-430, -244, -104, -30], "600 K": [-551, -356, -180, -62], "900 K": [-619, -422, -235, -93]}, "seebeck_coefficient_with_scattering_by_density_of_states_microvolt_per_K": {"300 K": [-348, -164, -47, 0], "600 K": [-456, -262, -100, -5], "900 K": [-523, -326, -146, -20]}, "seebeck_coefficient_by_axis_microvolt_per_K": {"best conducting": {"300 K": [-428, -241, -105, -35], "600 K": [-552, -357, -183, -70], "900 K": [-625, -428, -242, -103]}, "second": {"300 K": [-429, -243, -106, -30], "600 K": [-552, -356, -181, -60], "900 K": [-619, -422, -234, -90]}, "third": {"300 K": [-438, -250, -101, -17], "600 K": [-547, -351, -171, -43], "900 K": [-608, -410, -221, -73]}}, "conductivity_over_relaxation_time_1e18_per_ohm_m_s": {"300 K": [0.068, 0.69, 6.9, 46], "600 K": [0.066, 0.66, 6.3, 44], "900 K": [0.059, 0.59, 5.6, 41]}, "conductivity_over_relaxation_time_by_axis_1e18_per_ohm_m_s": {"best conducting": {"300 K": [0.086, 0.87, 8.5, 63], "600 K": [0.083, 0.82, 8.0, 60], "900 K": [0.075, 0.75, 7.2, 57]}, "second": {"300 K": [0.077, 0.77, 7.7, 53], "600 K": [0.074, 0.74, 7.2, 50], "900 K": [0.067, 0.66, 6.4, 46]}, "third": {"300 K": [0.041, 0.42, 4.4, 23], "600 K": [0.041, 0.41, 3.9, 21], "900 K": [0.035, 0.35, 3.3, 20]}}, "undoped_seebeck_coefficient_microvolt_per_K": {"900 K": -171}, "undoped_seebeck_coefficient_with_scattering_by_density_of_states_microvolt_per_K": {"900 K": -100}, "undoped_seebeck_coefficient_by_axis_microvolt_per_K": {"best conducting": {"900 K": -2}, "second": {"900 K": -271}, "third": {"900 K": -434}}, "undoped_conductivity_over_relaxation_time_1e18_per_ohm_m_s": {"900 K": 6.4e-05}, "undoped_conductivity_over_relaxation_time_by_axis_1e18_per_ohm_m_s": {"best conducting": {"900 K": 9.2e-05}, "second": {"900 K": 6.6e-05}, "third": {"900 K": 3.4e-05}}, "undoped_carriers_of_each_sign_per_cm3": {"900 K": 620000000000000.0}, "fermi_level_above_the_conduction_band_bottom_eV": {"300 K": [-0.06, 0.01, 0.12, 0.36], "600 K": [-0.18, -0.06, 0.09, 0.35], "900 K": [-0.34, -0.16, 0.04, 0.33]}, "conductivity_mass_in_electron_masses": {"300 K": [0.41, 0.41, 0.41, 0.61], "600 K": [0.43, 0.43, 0.44, 0.64], "900 K": [0.48, 0.48, 0.5, 0.69]}, "seebeck_mass_in_electron_masses": {"300 K": [0.61, 0.64, 0.82, 1.0], "600 K": [0.78, 0.79, 0.87, 1.1], "900 K": [0.88, 0.89, 0.93, 1.1]}, "highest_power_factor_over_relaxation_time_1e10_W_per_m_K2_s": {"300 K": 7.6, "600 K": 23, "900 K": 39}, "doping_at_that_power_factor_per_cm3": {"300 K": 1e+20, "600 K": 2e+20, "900 K": 4e+20}, "seebeck_coefficient_at_that_power_factor_microvolt_per_K": {"300 K": -91, "600 K": -128, "900 K": -141}, "with_a_coefficient_of_at_least_100_microvolt_per_K": {"highest_power_factor_over_relaxation_time_1e10_W_per_m_K2_s": {"300 K": 7.5}, "doping_at_that_power_factor_per_cm3": {"300 K": 1e+20}, "seebeck_coefficient_at_that_power_factor_microvolt_per_K": {"300 K": -101}}, "gap_of_these_bands_eV": 1.82}, "ground_state": {"method": "r²SCAN+rVV10", "program": "dft", "energy_above_hull_meV_per_atom": 32, "magnetic_order": "none"}, "notes_on_the_results": {"notes": ["The bands are r²SCAN's, corrected by a fit to HSE06's own levels at 45 k-points. Near the edges the fit misses a point that is left out of it by about 3 meV, on average.", "The bands have a gap of 1.82 eV, against a gap of 1.45 eV in r²SCAN with spin–orbit coupling.", "Within 0.3 eV of their bottom, the conduction bands have minima at the zone-boundary point k = (0, 0, 0.5) (one valley), at Γ (one valley, 0.03 eV higher), at the zone-boundary point k = (0.5, 0.5, 0.5) (one valley, 0.06 eV higher) and at the zone-boundary point k = (0.5, −0.5, 0) (one valley, 0.11 eV higher). Here k is in the reciprocal axes of the conventional cell. Valleys with a barrier of under 15 meV between them count as one.", "The undoped values hang on the gap, and the coefficient above all on the assumption that electrons and holes have the same relaxation time. At 900 K they hold only for a perfect crystal, since a real one's defects can outnumber so few carriers. At 900 K the coefficient can be tens of μV/K off, since the sums count no state over 18 kT from the Fermi level. At 300 and 600 K the gap is too wide for the sums to give them.", "The highest power factor is sought among the dopings of 10¹⁷ to 10²¹ per cm³ that give the coefficient the carriers' own sign, and leave the Fermi level within 0.5 eV of the gap. At 300 K its coefficient is under 100 μV/K in size, so the carriers' own conduction of heat would leave a poor thermoelectric."]}, "run_times": {"this_property": ["r²SCAN single point (7 atoms, 48 k-points): 15 s on 4 vCPUs (AMD EPYC).", "r²SCAN single point (7 atoms, 225 k-points): 15 s on 16 vCPUs (AMD EPYC).", "r²SCAN single point with band energies (7 atoms, 48 k-points, bands at 197 k-points): 18 s on 16 vCPUs (AMD EPYC).", "r²SCAN single point with band energies (7 atoms, 48 k-points, bands at 21 k-points): 19 s on 4 vCPUs (AMD EPYC).", "r²SCAN+SOC single point with band energies, 8 runs (7 atoms, 48 k-points): from 9 s (bands at 14 k-points) to 62 s (bands at 150 k-points) on 16 vCPUs, summing to 4.3 min.", "Gaussian-process model of a hybrid's correction to the bands, 3 runs: 3 to 4 s each on 4 vCPUs (AMD EPYC), summing to 10 s.", "HSE06+SOC single point with band energies, 2 runs (7 atoms, 3×3×3 k-mesh, light settings): 2.2 min (bands at 18 k-points) and 3.1 min (bands at 13 k-points) on 16 vCPUs.", "BoltzTraP2, band interpolation and Boltzmann transport (7 atoms, 14 bands, 626 irreducible k-points): 15 s on 4 vCPUs (AMD EPYC).", "BoltzTraP2, band interpolation and search for valleys (7 atoms, 14 bands, 626 irreducible k-points): 10 s on 4 vCPUs (AMD EPYC).", "Together these used 2.8 vCPU-hours."]}}